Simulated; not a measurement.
{"formula": "CaPt4Au", "space_group": "F-43m", "property": "surface energy and work function", "of": {"face": "(1 1 0)", "terminations": ["2 Pt, with CaPt2Au at 1.33 Å beneath it as cut", "CaPt2Au, with 2 Pt at 1.33 Å beneath it as cut"]}, "method": {"name": "r²SCAN on a slab", "program": "dft", "known_error": "In our r²SCAN tests, work functions were 0.2 eV too low on average and up to 0.7 (37 faces of 16 crystals), and five elements' mean surface energies within 21% of measurement; compounds' are untested."}, "notes": ["The surface stress is rough: in our test on one face of a metal, it went from 0.8 to 1.9 N/m with the mesh and the thickness.", "The cut breaks 17.5 Ca–Pt (3.12 Å), 17.5 Pt–Au (3.12 Å), 15.0 Pt–Pt (2.66 to 2.67 Å) and 5.0 Ca–Au (3.26 Å) bonds per nm², for the two new faces together.", "The slab's two sides differ, so its energy and stress are their means, and any pair of numbers is in the order of the terminations.", "The slab is bare and stoichiometric. A learned potential (PET-OMat) chose its cut and starting positions, from which r²SCAN relaxed it, with its middle held. A reconstruction may have been missed, and no other thickness was tried.", "The values leave out spin–orbit coupling."], "caution": "Some of these results are doubtful; see the notes after them.", "values": {"mean_surface_energy_J_per_m2": 1.38, "work_function_eV": [5.16, 4.17], "mean_tensile_surface_stress_averaged_over_directions_N_per_m": 2.0, "outer_atoms_move_out_from_slab_middle_A": [{"Pt": {"least": -0.25, "greatest": -0.12}}, {"Pt": -0.18, "Ca": -0.08, "Au": -0.37}]}, "structure": {"cell": {"a": 7.528}, "sites": [["Ca", "4a", 0, 0, 0], ["Pt", "16e", 0.6247, 0.6247, 0.6247], ["Au", "4c", 0.25, 0.25, 0.25]], "relaxed_in": "r²SCAN", "starting_structure": "a calculated one from the Alexandria database", "slab": {"atoms": 30, "thickness_A": 13.3, "surface_cell": {"a": 5.32, "b": 7.53, "gamma": 90.0}}}, "ground_state": {"method": "r²SCAN", "program": "dft", "energy_above_hull_meV_per_atom": 41, "magnetic_order": "none"}, "notes_on_the_results": {"notes": ["Relaxing moves Au atoms by up to 1.0 Å, so the values are of a face that has rearranged, and may no longer end as it was cut.", "Another cut of this face gives 1.45 J/m².", "The remaining notes are on the crystal's structure and ground state.", "Spin–orbit coupling takes the ground state's density of states at the Fermi level from 0.94 to 0.74 per eV per atom. So large a change may come from a sharp peak, and is then unreliable."]}, "run_times": {"this_property": ["The learned potential PET-OMat, first guess at the structure, which DFT may not use (6 atoms): 7 s on 4 vCPUs (AMD EPYC).", "The learned potential PET-OMat, screening and relaxations of candidate slabs, 3 runs (at most 112 atoms): from 80 s (1 face) to 3.7 min (7 faces) on 16 vCPUs (AMD EPYC), summing to 6.7 min.", "r²SCAN relaxation in a fixed cell, 6 runs (cell with vacuum): from 38 s (24 atoms, 49 k-points, 5 steps) to 3.0 min (30 atoms, 35 k-points, 5 steps) on 16 vCPUs (Intel Xeon), summing to 7.2 min.", "r²SCAN single point, 7 runs: from 37 s (24 atoms, 121 k-points, cell with vacuum) to 2.1 min (30 atoms, 88 k-points, cell with vacuum) on 16 vCPUs (Intel Xeon), summing to 10 min.", "r²SCAN single point, 3 runs (6 atoms): from 1.8 min (1,815 k-points) to 5.5 min (2,200 k-points) on 4 vCPUs (Intel Xeon), summing to 10 min.", "Together these used 7.2 vCPU-hours.", "These runs were for 6 cuts of its faces together."]}}